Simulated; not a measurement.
{"formula": "Sr3Ca2Ir", "space_group": "C2/c", "property": "Bader charges", "method": {"name": "r²SCAN+rVV10, with Bader's analysis of the density", "program": "our DFT code", "known_error": "In our tests on over 100 crystals, our DFT code's and VASP's mean charges of an element differed by 0.01 e in the median, and by about 0.3 e at most, in perchlorates, where our DFT code's match a calculation with all the electrons."}, "notes": ["Sites are numbered by element in the order of the structure's list, and are given only where an element's atoms differ by 0.05 e or more.", "A Bader charge is not an oxidation state: in a salt it's usually smaller, and in an alloy it also counts how the atoms share the space.", "Our own script averages the atoms' charges, and gives any maximum of the density on a bond between two like atoms of a non-metal or metalloid to those atoms.", "The values leave out spin–orbit coupling."], "caution": "Some of these results are doubtful; see the notes after them.", "structure": {"cell": {"a": 12.141, "b": 9.15, "c": 9.531, "beta": 107.31}, "sites": [["Sr", "4e", 0, 0.086, 0.25], ["Sr", "8f", 0.0438, 0.3247, 0.9558], ["Ca", "8f", 0.2364, 0.4052, 0.3459], ["Ir", "4e", 0, 0.408, 0.25]], "relaxed_in": "r²SCAN+rVV10", "starting_structure": "a calculated one from the Alexandria database"}, "values": {"mean_charges_e": null}, "ground_state": {"method": "r²SCAN+rVV10", "program": "our DFT code", "energy_above_hull_meV_per_atom": 96, "magnetic_order": "ferromagnetic", "kind_of_order_is_decided_in_this_method": false}, "notes_on_the_results": {"notes": ["A run for this analysis departs from the ground state's: a moment differs by 0.19 μB. So one of the two isn't converged, or they are in different states. For that reason its figures, which follow, don't count as the crystal's values.", "Bader charges, in e, as each element's mean: Sr +0.83, Ca +0.35 and Ir −3.19.", "Where an element's atoms differ, their charges by site are: Sr1 +0.53 and Sr2 +0.98.", "The atoms' regions have mean volumes, in Å³, of: Sr 34.2, Ca 43.8 and Ir 62.5.", "The remaining notes are on the crystal's structure and ground state.", "The magnetic order is undecided, since no order with opposed spins was tried. DFT often gives a metal weak moments that the real one lacks, so this one's may not be real."]}, "run_times": {"this_property": ["Our DFT code, r²SCAN+rVV10 single point with Bader charges (12 atoms, 192 k-points, spin-polarised): 90 s on 16 vCPUs (AMD EPYC)."]}}